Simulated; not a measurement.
{"formula": "BiTaO4", "space_group": "Pnna", "property": "the electronic and static permittivities, Born charges and optical vibrations at Γ", "method": {"name": "the dielectric response, starting from the crystal as relaxed in B3LYP", "program": "our DFT code", "run_in": "B3LYP", "by_quantity": ["birefringence: B3LYP, of the electrons alone, at long wavelengths; in size", "refractive index: B3LYP, of the electrons alone, at long wavelengths"], "in_general": "Perturbation theory gives the electronic permittivity and, except in most magnets, the Born charges. Where it can't take the ground state's functional, another stands in. Harmonic vibrations give the ions' part. Against measurements, r²SCAN's electronic permittivity was typically 5% off (HSE06's 2%), at worst 31% high or 66% low, and the top frequency 3%. Across 120 crystals, r²SCAN's static permittivity was typically 4% off below 20, and 21% above. Our DFT code gives the electrons' response and force constants. A repeat uses VASP. Our own scripts take slopes where runs give only forces or Berry phases, impose symmetry and sum rules, find the modes, and apply Gonze and Lee's formulas.", "caveats": ["Our DFT code calculated the response to a field and the vibrations at Γ by perturbation theory in B3LYP, for the relaxed crystal. The force constants come from a coarser k-mesh than usual, and are corrected by the change that r²SCAN shows between the two. The field's k-mesh was a little too coarse. So the response is corrected by two thirds of the change that r²SCAN shows from that mesh to a converged one, since HSE06's electronic permittivity changed by about that share in our tests."]}, "structure": {"cell": {"a": 5.734, "b": 11.938, "c": 5.048}, "sites": [["Bi", "4c", 0.25, 0, 0.2115], ["Ta", "4d", 0.6342, 0.25, 0.25], ["O", "8e", 0.0843, 0.0975, 0.9082], ["O", "8e", 0.1495, 0.6987, 0.0055]], "relaxed_in": "B3LYP", "starting_structure": "a measured one from the Crystallography Open Database"}, "values": {"electronic_permittivity": 4.89, "static_permittivity": 43.8, "refractive_index": 2.212, "birefringence": 0.044, "lowest_optical_vibration_at_Γ_in_cm⁻¹": 34, "highest_vibration_at_Γ_without_the_longitudinal_shift_in_cm⁻¹": 895, "highest_vibration_at_Γ_with_the_longitudinal_shift_in_cm⁻¹": 895}, "notes_on_the_results": {"notes": ["Our DFT code calculated the response to a field and the vibrations at Γ by perturbation theory in B3LYP, for the relaxed crystal. The force constants come from a coarser k-mesh than usual, and are corrected by the change that r²SCAN shows between the two. The field's k-mesh was a little too coarse. So the response is corrected by two thirds of the change that r²SCAN shows from that mesh to a converged one, since HSE06's electronic permittivity changed by about that share in our tests. Uncorrected, its mean is 4.78.", "Electronic permittivity ε∞, with the ions held: 4.93 along a, 4.97 along b and 4.78 along c, with a mean of 4.89. Well below the gap and above the vibrations, the mean gives a refractive index of 2.212, and the birefringence is 0.044.", "Born charges in e, as means over directions: Bi +4.28 (principal values +3.68, +4.19 and +4.97), Ta +7.35, O1 −2.83 (principal values −4.55, −2.87 and −1.06), O2 −2.99 (principal values −5.47, −2.15 and −1.34).", "Static permittivity, with the ions free and the cell held: 26.3 along a, 78.1 along b and 26.8 along c, with a mean of 43.8. Of the 38.9 that the ions add to the mean, 11.8 comes from the vibration at 101 cm⁻¹ (kinetic energy 47% O, 33% Bi and 20% Ta) and 6.70 from that at 43 cm⁻¹ (81% Bi and 17% O). The polar vibrations' mean frequency, weighted by what each adds and taken over inverse squares, is 86 cm⁻¹.", "Optical vibrations at Γ, without the longitudinal shift, run from 34 to 895 cm⁻¹, and number 69. The lowest one's kinetic energy is 65% Bi, 24% Ta and 11% O, and the highest one's 99% O. With the field that a long polar wave brings, the polar vibrations reach 762 cm⁻¹ at most, so the highest frequency is still the 895 of one that isn't polar."]}, "run_times": {"this_calculation": ["Our DFT code, B3LYP DFPT Γ-point phonons with their ground state (24 atoms, 18 k-points): 12 min on 32 vCPUs (AMD EPYC).", "Our DFT code, r²SCAN DFPT Γ-point phonons with their ground state, 2 runs (24 atoms): 3.9 min (18 k-points) and 5.5 min (24 k-points) on 16 vCPUs.", "Our DFT code, B3LYP single point (24 atoms, 8 k-points): 45 s on 16 vCPUs (Intel Xeon).", "Our DFT code, B3LYP DFPT permittivity and Born charges with their ground state (24 atoms, 8 k-points): 3.1 min on 16 vCPUs (AMD EPYC).", "Our DFT code, r²SCAN DFPT permittivity and Born charges with their ground state, 2 runs (24 atoms): 62 s (8 k-points) and 2.5 min (24 k-points, 6×6×6 k-mesh for the field's response in a reduced basis) on 16 vCPUs.", "Together these used 11 vCPU-hours."]}}